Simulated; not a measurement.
{"formula": "LaCuO3", "space_group": "R-3c", "property": "orbital make-up of the electronic states", "method": {"name": "r²SCAN, with Löwdin's projections of the states", "program": "our DFT code", "known_error": "In our tests on 61 crystals, our DFT code and VASP agreed within 0.05 eV on a centre and 1 point on a share nine times in ten, but another choice of orbitals often changes a share by 10 to 60% of itself, and typically moves a centre by 0.1 eV, or by 0.3 for an early metal's d and 0.7 for a metal's p."}, "notes": ["Our DFT code projects the states on free atoms' orbitals, made orthogonal by Löwdin's method, and our own script averages over energy, so counts and shares are approximate.", "A shell's centre is the mean energy of the middle 80% of its filled states, over all its element's atoms, and its marks are the means around their 10% and 90% points. Its count includes its share of the bonds, so a formally empty shell has one too.", "What a shell has below the lowest energy that is counted, as in the 2s bands of N, O and F, is left out, so its count can be short.", "Energies are from the valence-band top, and states are counted down to −12 eV. A shell may have gaps between its marks, so its centre is a mean and needn't be a level. Weight in a distant band can pull a mark far out, and the centre too.", "The shares of the highest filled and the lowest empty state are means over any states that are degenerate with them. Those within 0.3 eV can differ, since a flatter band nearby can outweigh that state.", "The rest of the states lies in shells that aren't named, such as most elements' outer s, or in no orbital, as between the atoms. Most metals' empty p shells aren't projected on, so their neighbours' counts and shares take in part of that weight.", "The d shell of La is wide enough to take in part of the neighbours' states, so its weight in the filled states can be too high.", "The f shell of La is empty in the free atom, so its count is mixed in from other states, and its weight in the filled states depends much on the projection.", "The remaining notes are on the crystal's structure and ground state.", "The measured crystal that matches it was made under high pressure, and may be only metastable at normal pressure.", "r²SCAN can choose the wrong magnetic order, or give one to a crystal that really has none."], "caution": "The crystal's structure or ground state is in some doubt; see the notes after the results.", "structure": {"cell": {"a": 5.495, "c": 13.177}, "sites": [["La", "6a", 0, 0, 0.25], ["Cu", "6b", 0, 0, 0], ["O", "18e", 0.4471, 0, 0.25]], "relaxed_in": "r²SCAN", "starting_structure": "a measured one from the Crystallography Open Database"}, "values": {"filled_shells": {"La 5d": {"electrons_per_atom": 1.1, "centre_eV": -3.06, "lower_mark_eV": -5.3, "upper_mark_eV": -1.4}, "La 4f": {"electrons_per_atom": 0.2, "centre_eV": -2.23, "lower_mark_eV": -4.8, "upper_mark_eV": -1.1}, "Cu 3d": {"electrons_per_atom": 8.9, "centre_eV": -3.67, "lower_mark_eV": -5.6, "upper_mark_eV": -1.4}, "O 2p": {"electrons_per_atom": 4.9, "centre_eV": -2.76, "lower_mark_eV": -5.5, "upper_mark_eV": -1.0}}, "shares_within_0.3_eV_of_the_valence_band_top_percent": {"O 2p": 72, "Cu 3d": 24, "La 5d": 1, "the rest": 3}, "shares_within_0.3_eV_of_the_conduction_band_bottom_percent": {"Cu 3d": 48, "O 2p": 43, "La 4f": 1, "La 5d": 1, "the rest": 8}, "shares_of_the_highest_filled_state_percent": {"O 2p": 73, "Cu 3d": 23, "La 5d": 1, "the rest": 3}, "shares_of_the_lowest_empty_state_percent": {"Cu 3d": 49, "O 2p": 40, "La 5d": 1, "La 4f": 1, "the rest": 10}}, "ground_state": {"method": "r²SCAN", "program": "our DFT code", "energy_above_hull_meV_per_atom": 0, "magnetic_order": "antiferromagnetic"}, "notes_on_the_results": {"notes": ["The remaining notes are on the crystal's structure and ground state.", "Without a U, the gap in r²SCAN of a compound with moments on an open d shell can be several times too narrow."]}, "run_times": {"this_property": ["Our DFT code, r²SCAN single point with density of states (10 atoms, 7×7×7 k-mesh, 13×13×13 k-mesh for the density of states, spin-polarised): 19 s on 16 vCPUs (AMD EPYC)."]}}